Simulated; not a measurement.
{"material": "amorphous Hf₇₃Lu₁₆Al₁₁ oxide", "nominal_atomic_percent": {"Al": 3.84, "Hf": 25.48, "Lu": 5.58, "O": 65.1}, "how_its_cells_were_made": "The learned potential PET-MAD-S 1.6 cooled 6 melts of about 102 atoms (starting temperature 4100 to 4500 K) at 90 to 98 K/ps, with its pressure corrected to DFT's, to 45% of their starting temperature, and then to 300 K in a few ps. VASP, in r²SCAN+rVV10 without spin, then relaxed each glass's atoms and volume at 0 K. Springs kept the hot anions from pairing. So fast a quench leaves more disorder than a real glass has, and the composition may really crystallise or unmix.", "cell": "Number 4 of 6. One cell's values scatter about the glass's.", "atoms_in_the_cell": {"Al": 3, "Hf": 26, "Lu": 5, "O": 64}, "structure": {"method": "A learned potential's quench, last relaxed in r²SCAN+rVV10 by our DFT code.", "cubic_cell_side_angstrom": 10.702, "positions_angstrom": {"Al": [[0.79, 3.74, 1.11], [8.1, 10.25, 7.59], [0.36, 9.9, 6.66]], "Hf": [[1.33, 0.38, 0.33], [4.66, 8.78, 7.61], [9.0, 4.63, 7.36], [10.09, 8.33, 2.05], [10.55, 7.78, 9.37], [0.24, 1.94, 7.61], [5.11, 7.02, 5.17], [5.88, 4.52, 3.0], [8.13, 2.11, 5.33], [4.58, 10.41, 2.07], [2.62, 2.57, 3.53], [9.73, 7.14, 5.47], [10.29, 1.14, 3.04], [2.16, 8.59, 4.24], [6.28, 3.51, 8.64], [6.51, 7.29, 1.61], [9.04, 2.06, 10.18], [3.72, 3.73, 6.23], [5.06, 0.33, 5.22], [3.23, 1.07, 8.21], [7.51, 7.32, 8.09], [1.74, 6.56, 6.87], [2.81, 5.96, 2.35], [3.24, 8.6, 10.52], [3.12, 5.55, 9.54], [0.06, 4.18, 4.51]], "Lu": [[8.43, 5.34, 10.66], [7.54, 9.32, 4.46], [7.15, 1.59, 2.3], [7.17, 9.71, 10.41], [4.04, 2.93, 0.65]], "O": [[1.16, 4.51, 2.68], [9.34, 6.24, 8.75], [7.03, 0.51, 6.12], [0.32, 8.2, 7.25], [8.92, 8.93, 8.98], [3.72, 4.08, 2.65], [1.24, 9.14, 10.1], [6.75, 2.85, 4.13], [0.13, 1.18, 9.62], [9.81, 3.27, 8.65], [6.54, 9.27, 8.3], [9.35, 8.28, 3.88], [7.08, 7.28, 10.29], [3.94, 2.07, 4.97], [9.39, 2.9, 3.59], [9.56, 5.63, 4.17], [0.06, 5.35, 6.51], [7.95, 0.69, 9.09], [1.09, 2.03, 1.65], [1.07, 7.03, 5.03], [9.9, 3.84, 0.47], [0.95, 1.87, 4.31], [3.54, 7.04, 3.84], [5.93, 3.18, 1.64], [3.74, 1.51, 2.25], [7.4, 3.22, 10.21], [2.1, 2.67, 7.42], [0.78, 9.79, 4.98], [5.59, 9.04, 5.59], [8.66, 0.5, 4.02], [2.24, 4.22, 0.22], [3.23, 7.9, 6.23], [6.11, 0.02, 3.45], [2.79, 9.98, 1.24], [7.4, 5.5, 1.88], [3.67, 9.99, 3.94], [6.46, 7.42, 3.73], [5.05, 4.94, 5.06], [5.73, 7.02, 7.13], [3.91, 9.96, 9.17], [3.21, 5.25, 7.45], [4.89, 6.04, 1.92], [7.21, 5.22, 8.59], [1.35, 6.41, 8.88], [3.94, 7.38, 9.02], [9.97, 7.07, 0.51], [8.17, 6.2, 6.39], [0.1, 10.19, 1.83], [1.48, 0.2, 7.58], [5.06, 8.69, 0.95], [2.2, 4.13, 5.01], [5.99, 0.52, 0.81], [4.72, 2.47, 7.64], [7.98, 8.85, 1.66], [9.89, 3.03, 6.1], [4.01, 10.58, 6.8], [2.88, 1.46, 10.17], [2.79, 6.75, 0.52], [4.7, 4.26, 9.72], [8.37, 8.73, 6.43], [7.46, 3.23, 6.95], [9.69, 0.36, 6.95], [1.32, 7.74, 2.57], [8.99, 1.28, 1.3]]}}, "density": {"method": "The volume that VASP's r²SCAN+rVV10 gave after the learned potential's quench.", "known_error": "It was 4% from the measured density (root mean square) in 45 oxide glasses and dense films.", "g_per_cm3": 8.97}, "thermal_conductivity": {"method": "Calculated by the harmonic theory of Allen and Feldman, in r²SCAN+rVV10 without spin, by our plane-wave PAW DFT code. That relaxed the cell's atoms again at its volume, to 0.003 eV/Å, and found its force constants by perturbation theory, at 500 eV and Γ. They were interpolated to 4×4×4 wavevectors, with the long-ranged forces of the Born charges. A mode's diffusivity sums its couplings to the others by the heat flux, and we gave that sum's delta function a Gaussian's standard deviation of 1.1 meV, which is four spacings of the lower half of the modes. The modes have Bose–Einstein statistics, and the structure is frozen at every temperature. Anharmonicity, the long free paths of sound waves, any electrons' heat and a film's interfaces are left out.", "known_error": "It usually reads low, and it failed its check on films. For about 55 bulk oxide glasses at room temperature, it gave a median 0.8 of the measured value, and 0.65 to 1.1 for eight in ten. About a quarter of those were measured as diffusivities, which we multiplied by our own heat capacities. For 19 oxide and nitride films the median was 0.8 too, but that range was 0.5 to 1.6, and it predicted the changes between one laboratory's films no better than assuming none. In–Zn and In–Ga–Zn oxides read 0.45 to 0.75, and no oxide of Hf or Zr could be checked. Other temperatures are nearly unchecked, and the cold values can be much lower still, as Si₃N₄'s was at 100 K.", "at_300_k_w_per_m_k": 0.788, "along_x_y_and_z_at_300_k_w_per_m_k": [0.779, 0.793, 0.791], "by_temperature_w_per_m_k": {"100 K": 0.397, "150 K": 0.542, "200 K": 0.651, "250 K": 0.731, "300 K": 0.788, "400 K": 0.859, "500 K": 0.899, "600 K": 0.922}}, "dielectric_response": {"method": "Perturbation theory in r²SCAN+rVV10 by our DFT code, on a shifted 2×2×2 mesh, with the ions' part from the harmonic modes at Γ. One soft mode can dominate that part in a cell.", "known_error": "These weren't themselves checked against measurements. In 356 oxide cells both constants were a median 2% above those of a method in VASP, whose static constant erred by about 25% against measured oxides. That one was 1.6 to 1.8 times too high for five of nine films with much La or Zr, and only 0.4 to 0.6 of the four highest measured constants, those of Nb₂O₅, SrTa₂O₆, LaLuO₃ and a bismuth borate.", "electronic_dielectric_constant": 4.17, "static_dielectric_constant": 17.6, "mean_born_charges_e": {"Al": 3.08, "Hf": 4.97, "Lu": 3.76, "O": -2.46}}, "run_times": ["r²SCAN+rVV10 relaxation, perturbation theory with a field and Allen–Feldman sums in our DFT code (98 atoms): 937 s on 16 vCPUs (AMD EPYC)."]}